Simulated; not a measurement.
{"formula": "La5RuTe2", "space_group": "Pbam", "property": "surface energy and work function", "of": {"face": "(1 0 0)", "termination": "La, with La at 0.66 Å and Te at 0.93 Å beneath it as cut"}, "method": {"name": "r²SCAN+rVV10 on a slab", "program": "dft", "known_error": "In our r²SCAN tests, work functions were 0.2 eV too low on average and up to 0.7 (37 faces of 16 crystals), and five elements' mean surface energies within 21% of measurement; compounds' are untested."}, "notes": ["The surface stress is rough: in our test on one face of a metal, it went from 0.8 to 1.9 N/m with the mesh and the thickness.", "The cut breaks 13.5 La–Te (3.34 to 3.54 Å) and 10.1 La–La (3.47 to 3.98 Å) bonds per nm², for the two new faces together.", "The slab is bare and stoichiometric. A learned potential (PET-OMat) chose its cut and starting positions, from which r²SCAN+rVV10 relaxed it. A reconstruction may have been missed, and no other thickness was tried.", "The values leave out spin–orbit coupling."], "structure": {"cell": {"a": 8.271, "b": 12.759, "c": 4.646}, "sites": [["La", "2a", 0, 0, 0], ["La", "4g", 0.1214, 0.307, 0], ["La", "4h", 0.2014, 0.559, 0.5], ["Ru", "2c", 0, 0.5, 0], ["Te", "4h", 0.0895, 0.8232, 0.5]], "relaxed_in": "r²SCAN+rVV10", "starting_structure": "a guess, made by putting other elements into another crystal's structure, and relaxing or resizing it with learned potentials", "slab": {"atoms": 32, "thickness_A": 16.5, "surface_cell": {"a": 4.65, "b": 12.76, "gamma": 90.0}}}, "values": {"surface_energy_J_per_m2": 0.79, "work_function_eV": 2.74, "tensile_surface_stress_averaged_over_directions_N_per_m": 0.8, "outer_atoms_move_out_from_slab_middle_A": {"La": -0.04}}, "ground_state": {"method": "r²SCAN+rVV10", "program": "dft", "energy_above_hull_meV_per_atom": 0, "magnetic_order": "none"}, "run_times": {"this_property": ["The learned potential PET-OMat, first guess at the structure, which DFT may not use (16 atoms): 7 s on 4 vCPUs (AMD EPYC).", "The learned potential PET-OMat, screening and relaxations of candidate slabs, 3 runs (at most 112 atoms): from 36 s (1 face) to 6.7 min (14 faces) on 16 vCPUs (AMD EPYC), summing to 8.6 min.", "r²SCAN+rVV10 relaxation in a fixed cell, 4 runs (cell with vacuum): from 69 s (32 atoms, 24 k-points, 7 steps) to 8.4 min (64 atoms, 16 k-points, 7 steps) on 16 vCPUs, summing to 13 min.", "r²SCAN+rVV10 single point, 8 runs: from 43 s (16 atoms, 480 k-points) to 11 min (64 atoms, 24 k-points, cell with vacuum) on 16 vCPUs, summing to 22 min.", "Together these used 12 vCPU-hours.", "These runs were for 4 cuts of its faces together."]}}